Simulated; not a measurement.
{"formula": "Sc5Fe2Cu", "space_group": "I4/mcm", "property": "Bader charges", "method": {"name": "r²SCAN, with Bader's analysis of the density", "program": "our DFT code", "known_error": "In our tests on over 100 crystals, our DFT code's and VASP's mean charges of an element differed by 0.01 e in the median, and by about 0.3 e at most, in perchlorates, where our DFT code's match a calculation with all the electrons."}, "notes": ["Sites are numbered by element in the order of the structure's list, and are given only where an element's atoms differ by 0.05 e or more.", "A Bader charge is not an oxidation state: in a salt it's usually smaller, and in an alloy it also counts how the atoms share the space.", "Our own script averages the atoms' charges, and gives any maximum of the density on a bond between two like atoms of a non-metal or metalloid to those atoms.", "Electrons between the atoms, as in an electride, count as an atom's unless the density has a maximum there.", "The remaining notes are on the crystal's structure and ground state.", "r²SCAN puts the magnetic metals Cr, Fe and Co too low in energy beside many of their compounds, so one that has been made can seem unstable, most of all where that element is among its competing phases.", "r²SCAN can give a metal moments that are too large, or that the real one lacks, and can choose the wrong order."], "caution": "The crystal's structure or ground state is in some doubt; see the notes after the results.", "values": {"mean_charges_e": {"Sc": 1.3, "Fe": -2.01, "Cu": -2.47}, "charges_of_unlike_sites_e": {"Sc1": 1.26, "Sc2": 1.31}, "mean_basin_volumes_Å3": {"Sc": 13.8, "Fe": 26.4, "Cu": 33.7}}, "structure": {"cell": {"a": 6.782, "c": 13.517}, "sites": [["Sc", "4c", 0, 0, 0], ["Sc", "16l", 0.1747, 0.6747, 0.145], ["Fe", "8h", 0.3837, 0.8837, 0], ["Cu", "4a", 0, 0, 0.25]], "relaxed_in": "r²SCAN", "starting_structure": "a guess, made by putting other elements into a known structure and scaling its cell"}, "ground_state": {"method": "r²SCAN", "program": "our DFT code", "energy_above_hull_meV_per_atom": 109, "magnetic_order": "ferromagnetic", "kind_of_order_is_decided_in_this_method": false}, "notes_on_the_results": {"notes": ["The remaining notes are on the crystal's structure and ground state.", "The magnetic order is undecided, since the lowest states are too close to rank with confidence."]}, "run_times": {"this_property": ["Our DFT code, r²SCAN single point with Bader charges (16 atoms, 288 k-points, spin-polarised): 45 s on 16 vCPUs (AMD EPYC)."]}}